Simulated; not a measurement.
{"formula": "La3Mg4In4", "space_group": "Immm", "property": "Bader charges", "method": {"name": "r²SCAN, with Bader's analysis of the density", "program": "our DFT code", "known_error": "In our tests on over 100 crystals, our DFT code's and VASP's mean charges of an element differed by 0.01 e in the median, and by about 0.3 e at most, in perchlorates, where our DFT code's match a calculation with all the electrons."}, "notes": ["Sites are numbered by element in the order of the structure's list, and are given only where an element's atoms differ by 0.05 e or more.", "A Bader charge is not an oxidation state: in a salt it's usually smaller, and in an alloy it also counts how the atoms share the space.", "Our own script averages the atoms' charges, and gives any maximum of the density on a bond between two like atoms of a non-metal or metalloid to those atoms.", "Electrons between the atoms, as in an electride, count as an atom's unless the density has a maximum there."], "values": {"mean_charges_e": {"La": 1.32, "Mg": 1.33, "In": -2.31}, "charges_of_unlike_sites_e": {"La1": 1.42, "La2": 1.26, "In1": -1.86, "In2": -2.77}, "mean_basin_volumes_Å3": {"La": 27.0, "Mg": 9.1, "In": 46.0}}, "structure": {"cell": {"a": 4.863, "b": 7.7, "c": 16.102}, "sites": [["La", "2a", 0, 0, 0], ["La", "4j", 0.5, 0, 0.3766], ["Mg", "8l", 0, 0.3057, 0.3289], ["In", "4h", 0, 0.1905, 0.5], ["In", "4i", 0, 0, 0.2168]], "relaxed_in": "r²SCAN", "starting_structure": "a calculated one from the Alexandria database"}, "ground_state": {"method": "r²SCAN", "program": "our DFT code", "energy_above_hull_meV_per_atom": 0, "magnetic_order": "none"}, "run_times": {"this_property": ["Our DFT code, r²SCAN single point with Bader charges (11 atoms, 320 k-points): 17 s on 16 vCPUs (AMD EPYC)."]}}